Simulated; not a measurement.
{"formula": "La6Mg2N", "space_group": "Fm-3m", "property": "Bader charges", "method": {"name": "r²SCAN, with Bader's analysis of the density", "program": "our DFT code", "known_error": "In our tests on over 100 crystals, our DFT code's and VASP's mean charges of an element differed by 0.01 e in the median, and by about 0.3 e at most, in perchlorates, where our DFT code's match a calculation with all the electrons."}, "notes": ["A Bader charge is not an oxidation state: in a salt it's usually smaller, and in an alloy it also counts how the atoms share the space.", "Our own script averages the atoms' charges, and gives any maximum of the density on a bond between two like atoms of a non-metal or metalloid to those atoms.", "Electrons between the atoms, as in an electride, count as an atom's unless the density has a maximum there.", "The remaining notes are on the crystal's structure and ground state.", "r²SCAN can give a metal moments that are too large, or that the real one lacks, and can choose the wrong order."], "caution": "The crystal's structure or ground state is in some doubt; see the notes after the results.", "structure": {"cell": {"a": 10.439}, "sites": [["La", "24e", 0.2385, 0, 0], ["Mg", "8c", 0.25, 0.25, 0.25], ["N", "4a", 0, 0, 0]], "relaxed_in": "r²SCAN", "starting_structure": "a calculated one from the Alexandria database"}, "values": {"mean_charges_e": {"La": 0.59, "Mg": -0.75, "N": -1.85}, "mean_basin_volumes_Å3": {"La": 33.4, "Mg": 34.0, "N": 13.7}, "electrons_outside_the_atoms_per_formula_unit": 0.18}, "ground_state": {"method": "r²SCAN", "program": "our DFT code", "energy_above_hull_meV_per_atom": 46, "magnetic_order": "ferromagnetic", "kind_of_order_is_decided_in_this_method": false}, "notes_on_the_results": {"notes": ["The density has maxima away from the nuclei, whose 0.18 electrons per formula unit belong to no atom.", "The remaining notes are on the crystal's structure and ground state.", "The magnetic order is undecided, since a rougher run with opposed spins, which are slight within the atomic spheres, ended near or below parallel spins and wasn't followed up."]}, "run_times": {"this_property": ["Our DFT code, r²SCAN single point with Bader charges (9 atoms, 7×7×7 k-mesh, spin-polarised): 54 s on 4 vCPUs (AMD EPYC)."]}}